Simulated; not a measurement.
{"stack": "amorphous HfO₂ between W(110) electrodes", "model": "The clean cell has 236 atoms and an area of 114 Å², with sides of 10.4 and 11.0 Å. It repeats the electrode and the oxide with no vacuum, so it's a shorted capacitor with two interfaces, whose outer planes of metal are 19.4 Å apart. The electrode is 5 atomic planes of bcc W(110). It has r²SCAN's lattice. The oxide has its exact formula, with no further oxygen for the electrode. So thin a glass lies partly in layers along the electrodes. In r²SCAN this glass's bands lie about 0.3 eV lower in its middle than near its faces, which a charged defect feels, and which the given edges average out. The learned potential PET-MAD melted the oxide and cooled it over 19 ps to its bulk's density, with springs that kept the electrode whole and the layers from mixing. r²SCAN took one of 2 such stacks, in which less space charge was frozen than in the lowest, moved oxygen between its faces and its middle to let out a frozen charge, tried 56 local disturbances on it (none of the last round lowered it by over 0.06 eV), and relaxed its atoms and period. It is one model, and a real interface has many structures. A barrier comes from a straight line through the oxide's inner potentials, extended towards the metal, though in a glass they can bend. ", "method": "Plane-wave PAW DFT, with waves that fade out about a cutoff of 510 eV and end at 561, a shifted 2×2×1 k-mesh and 0.2 eV of Gaussian smearing, extrapolated to none. The meta-GGA r²SCAN relaxed all the atoms. The screened hybrid HSE06, the meta-GGA LAK and the GGA PBEsol are single points on its structures. Each functional's last run had a search for lower electronic states, and a free spin unless a note says otherwise. A hybrid gives the oxide the widest gap of these, and is the least suited to the metal. The edges of amorphous HfO₂ are the mean highest filled and lowest empty levels of 6 bulk cells of about 110 atoms. They lie in its bands' tails, lack spin–orbit coupling, and in HSE06 scatter by 0.10 and 0.05 eV. Learned potentials quenched those cells, which were picked from more for a low energy and a wide gap, and DFT relaxed them. The edges are lined up by the potential at the oxide's inner atoms, and followed along its slope to 2 Å from the metal's outer plane.", "known_errors": "Against 10 measured barriers for electrons, in stacks with stoichiometric interfaces, HSE06 was 1.34 eV off on average (42% of their size), mostly too low. That failed our check, as it did no better between like cases than predicting no change. Against 8 measured barriers for electrons, in stacks with oxidised interfaces, HSE06 was 0.80 eV off on average (25% of their size), mostly too low. That failed our check, as it did no better between like cases than predicting no change. A defect's shift of the barrier had the measured sign in 9 of 9 cases in HSE06, as a median over sites, though 7 of those medians were under 0.1 eV. No formation energy or size of a shift was checked.", "barriers_from_the_fermi_level_eV": {"interface 1": {"electrons": {"HSE06": 1.6, "LAK": 1.29, "r²SCAN": 1.22, "PBEsol": 1.01}, "holes": {"HSE06": 3.96, "LAK": 3.3, "r²SCAN": 3.22, "PBEsol": 2.88}}, "interface 2": {"electrons": {"HSE06": 1.48, "LAK": 1.19, "r²SCAN": 1.14, "PBEsol": 0.95}, "holes": {"HSE06": 4.07, "LAK": 3.39, "r²SCAN": 3.3, "PBEsol": 2.94}}}, "rise_of_an_electron's_energy_towards_interface_2_eV_per_nm": {"HSE06": {"amorphous HfO₂": -0.07}, "LAK": {"amorphous HfO₂": -0.06}, "r²SCAN": {"amorphous HfO₂": -0.05}, "PBEsol": {"amorphous HfO₂": -0.04}}, "bader_electrons_gained_by_the_electrode_per_nm2_of_interface": {"HSE06": -1.78, "LAK": -1.74, "r²SCAN": -1.79, "PBEsol": -1.81}, "states_at_the_fermi_level_per_eV_and_oxide_atom_by_distance_from_interface_1": {"HSE06": {"3 Å": 0.103, "5 Å": 0.007, "7 Å": 0.0, "10 Å": 0.0, "12 Å": 0.0, "14 Å": 0.008, "17 Å": 0.112}, "LAK": {"3 Å": 0.121, "5 Å": 0.009, "7 Å": 0.0, "10 Å": 0.0, "12 Å": 0.0, "14 Å": 0.011, "17 Å": 0.136}, "r²SCAN": {"3 Å": 0.128, "5 Å": 0.009, "7 Å": 0.0, "10 Å": 0.0, "12 Å": 0.0, "14 Å": 0.012, "17 Å": 0.149}, "PBEsol": {"3 Å": 0.147, "5 Å": 0.014, "7 Å": 0.0, "10 Å": 0.0, "12 Å": 0.0, "14 Å": 0.017, "17 Å": 0.172}}, "atoms_with_over_0.2_muB": {"LAK": {"W12": 0.22, "W75": -0.23}}, "bonds_from_the_electrode_to_the_oxide_in_r²SCAN": {"interface 1": {"W–Hf": {"per_nm2": 4.4, "mean_angstrom": 3.1}, "W–O": {"per_nm2": 12.3, "mean_angstrom": 2.17}}, "interface 2": {"W–Hf": {"per_nm2": 4.4, "mean_angstrom": 3.09}, "W–O": {"per_nm2": 13.2, "mean_angstrom": 2.23}}}, "structure_in_r²SCAN": {"lattice_angstrom": [[10.39, 0.0, 0.0], [-0.967, 10.935, 0.0], [0.141, 0.205, 28.308]], "atoms_angstrom": ["W 5.12 30.52 -0.04", "W 2.50 31.28 0.15", "W -0.15 31.97 0.09", "W 5.44 27.74 0.11", "W 2.66 28.60 -0.08", "W 0.07 29.19 -0.04", "W -2.62 30.00 -0.16", "W 5.66 25.05 -0.08", "W 2.98 25.78 0.08", "W 0.40 26.36 -0.04", "W -2.35 27.14 -0.03", "W 5.95 22.33 0.13", "W 3.23 23.05 0.17", "W 0.62 23.73 0.12", "W -2.05 24.51 0.12", "W -1.89 21.82 -0.04", "W 6.36 31.58 2.23", "W 3.71 32.27 2.29", "W 6.62 28.88 2.23", "W 3.94 29.54 2.21", "W 1.26 30.22 2.25", "W -1.40 30.93 2.18", "W 6.85 26.13 2.28", "W 4.18 26.81 2.23", "W 1.52 27.52 2.22", "W -1.14 28.20 2.16", "W 7.08 23.40 2.28", "W 4.45 24.10 2.28", "W 1.79 24.79 2.28", "W -0.89 25.46 2.26", "W 2.01 22.05 2.32", "W -0.65 22.72 2.28", "W 5.15 30.58 4.47", "W 2.49 31.26 4.48", "W -0.19 31.96 4.50", "W 5.39 27.85 4.46", "W 2.74 28.52 4.46", "W 0.06 29.23 4.47", "W -2.59 29.90 4.46", "W 5.64 25.12 4.52", "W 2.98 25.80 4.50", "W 0.31 26.49 4.47", "W -2.33 27.16 4.48", "W 5.88 22.38 4.51", "W 3.22 23.07 4.52", "W 0.55 23.76 4.52", "W -2.09 24.42 4.52", "W -1.86 21.69 4.51", "W 6.34 31.62 6.73", "W 3.70 32.30 6.70", "W 6.58 28.87 6.67", "W 3.93 29.53 6.68", "W 1.24 30.24 6.70", "W -1.38 30.93 6.75", "W 6.86 26.13 6.70", "W 4.21 26.79 6.76", "W 1.51 27.52 6.72", "W -1.13 28.21 6.70", "W 7.07 23.42 6.79", "W 4.46 24.07 6.80", "W 1.77 24.76 6.74", "W -0.85 25.44 6.75", "W 1.98 22.07 6.74", "W -0.65 22.73 6.79", "W 5.11 30.60 8.86", "W 2.55 31.30 8.80", "W -0.18 31.94 8.97", "W 5.41 27.76 8.87", "W 2.67 28.65 8.86", "W 0.09 29.24 9.02", "W -2.73 29.78 8.85", "W 5.75 25.05 9.20", "W 2.96 25.79 8.89", "W 0.35 26.57 8.86", "W -2.36 27.16 8.87", "W 5.86 22.32 9.09", "W 3.17 23.04 8.98", "W 0.63 23.74 9.19", "W -2.01 24.54 8.99", "W -1.80 21.73 8.96", "Hf 6.93 -9.26 11.77", "O 5.63 5.49 10.14", "Hf 11.14 -1.59 22.40", "O 6.02 -9.48 13.80", "O 5.01 -13.92 13.11", "O 1.72 -15.35 21.25", "O 15.36 8.50 23.50", "O 4.74 -23.24 16.29", "O 8.49 -12.20 21.34", "O 13.48 -13.07 23.88", "O 11.10 -11.36 23.76", "O 7.57 2.98 11.17", "O 3.11 -4.44 24.83", "Hf 7.02 -10.37 18.49", "O -10.10 -0.08 11.26", "O 12.68 -8.13 22.25", "O 18.16 -12.14 17.81", "Hf 11.59 -3.84 24.82", "Hf 13.83 -4.76 14.03", "Hf 6.23 -13.06 16.85", "O 3.58 -12.41 21.50", "O 14.19 -7.43 24.72", "O 7.96 4.09 23.72", "O 10.89 -9.22 19.37", "O 4.28 -15.91 21.09", "O 4.91 -2.67 21.05", "Hf 0.61 -11.33 14.42", "Hf 3.63 -10.32 17.12", "Hf 7.41 -9.41 25.81", "Hf 14.85 -8.76 23.13", "O 11.00 -18.54 15.03", "O 9.03 -11.61 13.83", "Hf -0.85 -12.75 16.95", "O 3.90 -19.60 18.19", "O 3.12 -14.16 14.75", "O 16.83 -6.08 25.23", "Hf 6.95 -6.85 23.46", "Hf 11.25 -9.45 23.04", "Hf 4.58 -12.15 19.76", "O 4.47 -8.84 16.08", "O 14.81 -8.85 21.00", "O 1.56 -10.52 21.37", "O 6.13 -8.57 18.66", "O 10.07 -2.12 15.61", "Hf 3.52 -6.97 17.26", "Hf 14.84 -5.59 25.66", "O 3.49 -6.58 15.13", "O 10.72 -7.20 12.54", "O 7.66 3.08 26.13", "O 8.63 6.16 25.10", "O 0.37 -13.07 13.07", "O 9.98 -5.55 18.76", "Hf 7.58 -10.44 14.66", "Hf 11.14 -2.13 11.36", "O 3.73 -13.14 10.70", "O 0.47 -2.10 25.88", "O 10.01 -6.65 21.49", "O 8.28 -10.99 24.87", "Hf 3.05 -10.01 12.17", "Hf 9.43 1.83 11.57", "O 5.21 -6.87 22.41", "Hf 19.57 -0.77 25.67", "O 8.21 -5.34 12.50", "Hf 5.85 -7.35 20.43", "O 11.44 -9.51 13.40", "Hf 6.38 -5.16 12.15", "O 15.33 -13.68 18.46", "O 10.22 -3.15 23.26", "O 1.44 -4.02 26.99", "Hf 1.63 -7.62 14.41", "O 1.12 2.32 10.82", "Hf 10.13 -11.02 20.32", "Hf 10.05 -6.11 16.52", "O 3.39 -5.61 12.21", "Hf 8.66 -15.78 19.02", "O 0.02 5.30 23.63", "Hf -3.98 -4.84 15.91", "O 4.53 -11.39 12.47", "Hf 10.41 -3.58 19.62", "Hf 2.81 -17.03 21.71", "O 7.22 -7.19 15.07", "Hf 4.27 -12.43 14.25", "O 5.42 0.05 26.77", "O 7.27 -18.23 12.53", "O 6.16 -11.91 15.14", "O 10.19 -16.14 14.81", "Hf 11.88 -5.72 11.62", "O 6.25 -8.64 24.31", "O 10.89 4.18 26.69", "O 9.18 -2.50 10.60", "O 11.14 -8.38 24.72", "O 8.05 0.38 11.12", "Hf 12.49 -0.75 25.61", "O 10.37 -11.35 18.28", "O 0.71 -4.43 16.40", "O 9.80 -14.16 18.30", "O 15.11 7.14 26.00", "O 10.83 0.41 26.18", "O 3.03 -5.07 17.83", "Hf 12.91 -8.57 25.84", "O 7.45 -4.78 23.01", "O 8.00 -5.65 17.05", "O -1.86 -4.06 20.79", "Hf 15.44 -12.63 23.01", "O 7.03 8.50 25.80", "Hf 11.53 -14.71 14.31", "O 9.35 -7.95 17.60", "Hf 7.68 -4.48 25.87", "O -0.02 7.00 12.34", "O 8.49 -9.08 13.32", "O -2.66 -6.85 19.42", "Hf 15.16 -1.86 11.52", "O 0.67 3.83 19.94", "O 6.47 -17.44 16.73", "Hf 8.86 -12.50 12.01", "O 6.07 -0.47 12.29", "O -5.47 -9.27 10.85", "O 10.50 -20.74 22.10", "O -0.28 -1.87 20.67", "Hf 6.75 -3.17 21.77", "Hf 10.12 -6.76 25.43", "Hf 5.33 -15.50 19.50", "O 2.40 -13.65 18.59", "O 2.87 0.88 26.69", "O 3.42 -8.46 13.42", "O 7.35 -9.56 16.55", "O 5.40 -14.69 15.87", "O 15.74 -11.28 17.82", "Hf 6.50 0.60 21.74", "O 1.80 -10.23 16.10", "O 11.87 -7.34 16.56", "O 8.42 -9.92 19.84", "O 7.48 -14.01 12.10", "Hf 5.19 -7.72 14.35", "O 6.15 -11.00 20.24", "Hf 8.68 -7.02 13.54", "Hf 12.96 -9.02 20.17", "O 14.49 -1.26 24.98", "O 13.44 -9.96 24.12", "Hf 9.91 -7.36 19.69", "O 17.51 -15.94 20.47", "O 7.03 -15.08 17.98", "O 5.65 -10.73 22.77", "O 7.15 -8.35 21.76", "Hf 10.69 -9.54 17.26", "Hf 9.50 -5.00 22.67", "Hf 17.33 -12.65 25.65", "O 8.07 -13.85 15.92", "O 15.83 -17.53 19.16", "O 9.61 -10.67 15.96", "Hf 3.29 -14.30 16.96", "O 1.48 -5.61 14.06", "O 23.96 -10.84 19.16", "O 6.50 -16.26 14.07", "Hf 7.20 -7.63 17.17", "O 2.50 -11.61 13.65"]}, "run_times": ["relaxation with r²SCAN (236 atoms): 138 s on 16 vCPUs (AMD EPYC).", "single point with r²SCAN (236 atoms): 708 s on 32 vCPUs (AMD EPYC).", "single point with HSE06 (236 atoms): 273 s on one H200.", "single point with LAK (236 atoms): 3,771 s on 32 vCPUs (AMD EPYC).", "single point with PBEsol (236 atoms): 424 s on 32 vCPUs (AMD EPYC)."]}